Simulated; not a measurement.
{"formula": "Cd3(TeO3)2Br2", "space_group": "C2/m", "property": "Bader charges", "method": {"name": "r²SCAN+rVV10, with Bader's analysis of the density", "program": "our DFT code", "known_error": "In our tests on over 100 crystals, our DFT code's and VASP's mean charges of an element differed by 0.01 e in the median, and by about 0.3 e at most, in perchlorates, where our DFT code's match a calculation with all the electrons."}, "notes": ["A Bader charge is not an oxidation state: in a salt it's usually smaller, and in an alloy it also counts how the atoms share the space.", "Our own script averages the atoms' charges, and gives any maximum of the density on a bond between two like atoms of a non-metal or metalloid to those atoms.", "The values leave out spin–orbit coupling.", "The remaining notes are on the crystal's structure and ground state.", "The gap in r²SCAN+rVV10 is typically 20 to 30% too narrow, by our tests."], "caution": "The crystal's structure or ground state is in some doubt; see the notes after the results.", "values": {"mean_charges_e": {"Cd": 1.33, "Te": 2.27, "Br": -0.65, "O": -1.21}, "mean_basin_volumes_Å3": {"Cd": 16.1, "Te": 20.1, "Br": 35.2, "O": 15.0}}, "structure": {"cell": {"a": 10.221, "b": 6.911, "c": 7.934, "beta": 117.24}, "sites": [["Cd", "2a", 0, 0, 0], ["Cd", "4i", 0.4659, 0, 0.2067], ["Te", "4i", 0.1499, 0, 0.7241], ["Br", "4i", 0.2909, 0, 0.3897], ["O", "4i", 0.3515, 0, 0.8793], ["O", "8j", 0.085, 0.1871, 0.8412]], "relaxed_in": "r²SCAN+rVV10", "starting_structure": "a calculated one from the Open Quantum Materials Database"}, "ground_state": {"method": "r²SCAN+rVV10", "program": "our DFT code", "energy_above_hull_meV_per_atom": 44, "magnetic_order": "none"}, "notes_on_the_results": {"notes": ["The remaining notes are on the crystal's structure and ground state.", "The crystal's strongest bonds, judged by their lengths, formed layers before its relaxation, and now form a three-dimensional network."]}, "run_times": {"this_property": ["Our DFT code, r²SCAN+rVV10 single point with Bader charges (13 atoms, 160 k-points): 16 s on 16 vCPUs (Intel Xeon)."]}}